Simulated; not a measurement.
{"formula": "BaSc2Ge3O10", "space_group": "P2_1/m", "property": "band gap under pressure", "method": {"name": "r²SCAN, from cells of slightly less and more volume with the shape and atoms relaxed, at 0 K", "program": "dft", "known_error": "In our tests of r²SCAN on nine mostly stiff crystals without moments, the gap's dE/d ln V was on average 1.0 eV from the measured one and its dE/dP 7 meV per GPa, though a soft crystal's error per GPa can be many times that."}, "notes": ["The remaining notes are on the crystal's structure and ground state.", "The gap in r²SCAN is typically 20 to 30% too narrow, by our tests."], "caution": "Some of these results are doubtful; see the notes after them.", "structure": {"cell": {"a": 5.455, "b": 12.153, "c": 6.725, "beta": 107.66}, "sites": [["Ba", "2e", 0.2216, 0.25, 0.4681], ["Sc", "4f", 0.1408, 0.6043, 0.169], ["Ge", "2e", 0.4353, 0.25, 0.0204], ["Ge", "4f", 0.3028, 0.5434, 0.7011], ["O", "2e", 0.1229, 0.25, 0.8504], ["O", "2e", 0.7026, 0.25, 0.9314], ["O", "4f", 0.1122, 0.5344, 0.8704], ["O", "4f", 0.122, 0.606, 0.4709], ["O", "4f", 0.4394, 0.1378, 0.1873], ["O", "4f", 0.4707, 0.0767, 0.695]], "relaxed_in": "r²SCAN", "starting_structure": "a guess, made by putting other elements into another crystal's structure, and relaxing or resizing it with learned potentials"}, "values": {"gap_slope_with_pressure_meV_per_GPa": null, "gap_slope_with_log_volume_eV": null, "least_direct_gap_slope_with_log_volume_eV": null, "hydrostatic_bulk_modulus_GPa": 88.8}, "ground_state": {"method": "r²SCAN", "program": "dft", "energy_above_hull_meV_per_atom": 0, "band_gap_eV": 4.55, "magnetic_order": "none"}, "notes_on_the_results": {"notes": ["With 2% less and more volume (steps of 0.02 in ln V), and the shape and atoms relaxed, the pressure changes by +1.77 and −1.78 GPa, which is a bulk modulus of 88.8 GPa. Each 1% of volume changes a by 0.24%, b by 0.40% and c by 0.24%, and the angles too.", "The r²SCAN gap changes by +30 meV when squeezed and by −46 meV when stretched. Those make no single slope. The squeezed side alone gives a dE/d ln V of −1.51 eV and the stretched side −2.28, and neither counts as a result.", "The least direct gap changes by +24 meV when squeezed and by −38 meV when stretched. Those make no single slope. The squeezed side alone gives a dE/d ln V of −1.21 eV and the stretched side −1.88, and neither counts as a result."]}, "run_times": {"this_property": ["r²SCAN relaxation in a fixed cell, 7 runs (32 atoms, 105 k-points): from 18 s (3 steps) to 75 s (6 steps) on 16 vCPUs, summing to 6.1 min.", "r²SCAN single point with band energies, 3 runs (32 atoms, 24 k-points, bands at 37 k-points): 13 to 23 s each on 16 vCPUs (Intel Xeon), summing to 51 s.", "Together these used 1.8 vCPU-hours."]}}